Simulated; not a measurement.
{"formula": "Ca4Ag3Au", "space_group": "P4/mmm", "property": "electric field gradients and quadrupole couplings", "method": {"name": "r²SCAN", "program": "dft", "known_error": "In our tests on 74 crystals, 83 quadrupole couplings of various elements lay typically 10% from the measured ones, and within 25% four times in five, though small ones can be far off."}, "notes": ["Spin–orbit coupling is left out, which can move the gradients at and beside Au. In our tests it moved some heavy elements' by next to nothing, and Bi's in Bi₂Se₃ by over half."], "caution": "Some of these results are doubtful; see the notes after them.", "structure": {"cell": {"a": 3.674, "c": 14.585}, "sites": [["Ca", "2g", 0, 0, 0.1264], ["Ca", "2g", 0, 0, 0.3807], ["Ag", "1c", 0.5, 0.5, 0], ["Ag", "2h", 0.5, 0.5, 0.2515], ["Au", "1d", 0.5, 0.5, 0.5]], "relaxed_in": "r²SCAN", "starting_structure": "a calculated one from the Alexandria database"}, "values": {"sites": null}, "ground_state": {"method": "r²SCAN", "program": "dft", "energy_above_hull_meV_per_atom": 32, "magnetic_order": "none"}, "notes_on_the_results": {"notes": ["The gradients are for atoms at rest. Vzz is the tensor's principal value of largest size, in 10²¹ V/m², and η its asymmetry. C_Q is the size of eQVzz/h, for ¹⁹⁷Au, which has spin 3/2 and Q = +547 mb (Stone, IAEA, INDC(NDS)-0833, 2021). A site's number counts its element's sites in the structure's order. None is given as a value, since a gradient at Au didn't settle.", "The gradient at Au didn't settle, since its Vzz of about −0.06 changes by 0.24 on a coarser mesh of k-points.", "Vzz at other sites: Ca1 −0.01, Ca2 +0.23, Ag1 −0.24, Ag2 −0.11. Vzz at Ag is unsure, since it changes much with the k-points.", "At another element's site that isn't called unsure, a coarser mesh of k-points may change the gradient by up to a quarter, or by 0.04 × 10²¹ V/m² where it is small.", "The remaining notes are on the crystal's structure and ground state.", "Another structure of this formula, one from OQMD in space group Pmm2, lies 30 meV per atom below the crystal."]}, "run_times": {"this_property": ["r²SCAN single point with electric field gradients (8 atoms, 1,936 k-points, 800 eV cutoff): 53 s on 16 vCPUs (Intel Xeon).", "r²SCAN single point with electric field gradients (8 atoms, 864 k-points, 800 eV cutoff): 79 s on 4 vCPUs (Intel Xeon).", "Together these used 19 vCPU-minutes."]}}